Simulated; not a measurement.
{"formula": "RhPt2Zn", "space_group": "P4/mmm", "property": "optical response and colour of a metal", "method": {"name": "r²SCAN", "program": "dft", "known_error": "In our tests on 21 metals, its reflectance near 633 nm missed the measured one by 4 percentage points in the median, but by 19 to 28 in copper, TiN and AuAl₂, and in an earlier test by 38 in VN."}, "notes": ["The spectrum is that of independent particles, without local fields or spin–orbit coupling. The free electrons' damping isn't calculated, but taken as 0.1 eV. The transitions between bands are smeared by 0.1 eV, and their lifetimes, which would smooth peaks and dips, are left out.", "A reflectance is a flat surface's at normal incidence, and the colour is that of its mirror reflection in daylight. They and ε are means over polarisations. The film is free-standing and has that mean ε, and the sunlight is AM1.5G. The sphere is far smaller than the wavelength, and a value for a range is a mean over photon energy.", "These are the figures of the magnetic order that is given, and can change much with that order. The plasma energy and colour can be far off if the moments are false.", "The lowest plasmon is taken as the first energy at which ε₁ rises through zero with an ε₂ under 2, or under 5 if that zero is sharp.", "The remaining notes are on the crystal's structure and ground state.", "The magnetic orders were compared without spin–orbit coupling, which is strong on Rh, and can change which is lowest.", "r²SCAN can give a metal moments that are too large, or that the real one lacks, and can choose the wrong order."], "values": {"unscreened_plasma_energy_of_free_electrons_eV": 5.66, "least_unscreened_plasma_energy_over_polarisations_eV": 3.64, "polarisation_of_plasmon_and_onset": "across c", "lowest_plasmon_eV": null, "interband_onset_eV": null, "reflectance_percent": {"450 nm": 62, "550 nm": 65, "633 nm": 65, "650 nm": 65}, "permittivity_at_633_nm": {"ε1": -9.2, "ε2": 26}, "interband_ε2": {"0.5 eV": 116, "0.75 eV": 88, "1 eV": 51, "1.25 eV": 33, "1.5 eV": 28, "2 eV": 25, "3 eV": 15, "5 eV": 5.6}, "plasmonic_quality_−ε1/ε2_at_633_nm": 0.35, "colour_CIELAB": {"L*": 84, "a*": 0, "b*": 2, "C*": 2}, "sunlight_absorbed_by_an_opaque_piece_percent": 30, "daylight_through_a_10_nm_film_percent": 17, "width_of_hyperbolic_range_eV": 0.0, "absorption_of_a_small_sphere_in_water_um2_per_um3": {"400 to 700 nm": 13, "700 to 1350 nm": 3.6}, "mean_interband_ε2_from_800_to_2500_nm": 60}, "structure": {"cell": {"a": 2.762, "c": 7.576}, "sites": [["Rh", "1a", 0, 0, 0], ["Pt", "2h", 0.5, 0.5, 0.2578], ["Zn", "1b", 0, 0, 0.5]], "relaxed_in": "r²SCAN", "starting_structure": "a calculated one from the Alexandria database"}, "ground_state": {"method": "r²SCAN", "program": "dft", "energy_above_hull_meV_per_atom": 40, "magnetic_order": "antiferromagnetic"}, "notes_on_the_results": {"notes": ["The free electrons' plasma energy is 5.66 eV (6.4 across c and 3.6 along c). The plasmon is given for light polarised across c, where the crystal conducts best. That polarisation's ε₁ first rises through zero at 5.70 eV, but with an ε₂ of 5.1 that is too damped to count as a plasmon. That polarisation has no plasmon up to 24 eV.", "For light polarised across c, the ε₂ of the transitions between bands is already over 1 at 0.3 eV, the lowest energy that is looked at, so no onset is given.", "The absorption of a small sphere of it in water has no strong, clear peak between 0.5 and 5 eV, but rises to 91 μm² per μm³ by 5 eV. The sphere's plasmon needs ε₁ near −3.5 and a small ε₂.", "From 5.70 eV to 6.32 eV, ε₁ is negative for one polarisation and positive for another, and that is the widest of several such stretches. But to count as hyperbolic it has to be larger in size than ε₂ in both, and no such range is 0.05 eV wide. Within that stretch it comes nearest at 6.12 eV, where ε is 0.27 + 5.7i across c and −0.93 + 4.5i along c.", "The remaining notes are on the crystal's structure and ground state.", "The crystal lies 40 meV per atom above another structure of this formula, one from Alexandria in space group Cmmm."]}, "run_times": {"this_property": ["r²SCAN single point with independent-particle optics (8 atoms, 1,734 k-points, 867-point k-mesh for the optics, 134 bands, k·p interpolation between the k-points, spin-polarised): 1.9 min on 16 vCPUs (Intel Xeon)."]}}